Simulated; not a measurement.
{"material": "amorphous Zr₆₇B₂₂Nb₁₁", "family": "amorphous metals", "design": {"base": "Zr", "second": "Nb", "second_percent": 11, "third": "B", "third_percent": 22, "fourth": null, "fourth_percent": 0}, "nominal_atomic_percent": {"B": 22.0, "Nb": 11.0, "Zr": 67.0}, "method": "The learned potential PET-MAD-S 1.6 cooled 6 melts of about 100 atoms (starting temperature 3900 to 4400 K) at 110 to 120 K/ps, with its pressure corrected to DFT's, to 45% of their starting temperature, and then to 300 K in a few ps. r²SCAN then relaxed each glass's atoms and volume at 0 K. So fast a quench leaves more disorder than a real glass has, and the composition may really crystallise or unmix. VASP then calculated the cells in r²SCAN at one k-point, without spin. A cell counts as relaxed if no force is over 0.15 eV/Å. For the moduli, our DFT code relaxed the atoms of each cell further, to a tolerance of 0.01 eV/Å, in r²SCAN at one k-point, at VASP's volume and with spin treated as in VASP. In the cells that gave moduli, atoms moved by up to 0.81 Å, so some of the moduli are of a slightly different structure from the other values'. Our DFT code then relaxed the atoms again under each of six strains, at ±1%. A cell gives no moduli if an atom then moves by over 0.15 Å. The cells that stay elastic may be stiffer than the others. A standard error from two or three cells can be far too small. One k-point is coarse for a metal, so a finer mesh could move the moduli either way. The moduli are Voigt's averages, an upper bound. Neighbours are counted within the mean of their solid-angle shells (but within 0.4 Å of the sum of their covalent radii for a pair of B or P with B, Si, P or Ge), and their means are over the atoms. The mean bond length is over all those pairs. The check against measurements used each kind of bond's median instead, and not this mean. In the list of neighbours alone, the pairs of Zr with any metal are instead counted up to the first minimum in each pair's radial distribution function, pooled over our metallic glasses: 4.14 Å for Nb–Zr and 4.18 Å for Zr–Zr. Those minima are broad, and cutoffs that were 0.1 Å shorter would lower the count around Zr by 3%. The longest of those pairs needn't touch. The solid-angle shells leave out a large atom's furthest neighbours, so the mean coordination number is under this list's average of 13.1, and the mean bond length is shorter than it would be over this list's pairs. Counts up to those minima weren't in the check against measurements. The formation energy is from the elements' crystals and molecules, whose runs had their own cutoff and k-meshes, with no correction.", "check_against_measurements": {"summary": "Against measurements on amorphous metals, this method's mean error, and its root-mean-square error in a change, were: density 3% high and 9% (31 cases); Young's modulus 9% low and 17% (58 cases, and 2 with no value). Over amorphous materials of all sorts, they were 1% high and 2% for 50 bond lengths, and 1% high and 13% for 53 coordination numbers. No formation energy or thermal conductivity was compared. Magnetisations were compared almost only for alloys rich in Fe, Co and Ni. The spins start parallel, so a dilute alloy can keep a moment here and really be no ferromagnet, as Co₄₅Y₅₅ did, with 0.12 T. Moduli for which DFT relaxed the atoms under strain, as here, weren't compared with measurements. In those that were, a learned potential proposed how the atoms shift, which relaxes them less fully, and so gives stiffer values. So this record's method is probably further below measured moduli, on average, than that comparison shows.", "properties": {"density": {"bar": "missed, with an error in a change of 9%, against a bar of 5.5% and 80% for predicting no change", "least_change_taken_as_resolved": "10%"}, "Young's modulus": {"bar": "unchecked", "least_change_taken_as_resolved": "22%"}}}, "density_g_per_cm3": {"mean": 6.486, "standard_error": 0.011, "cells": 6}, "youngs_modulus_gpa": {"mean": 84.712, "standard_error": 0.852, "cells": 3}, "mean_coordination": {"mean": 11.7, "standard_error": 0.049, "cells": 6}, "mean_bond_length_angstrom": {"mean": 3.007, "standard_error": 0.002, "cells": 6}, "formation_energy_ev_per_atom": {"mean": -0.104, "standard_error": 0.008, "cells": 6}, "reuss_lower_bound_on_youngs_modulus_gpa": 81.313, "neighbours": {"B": {"B": {"number": 0.788, "median_distance_angstrom": 1.763}, "Nb": {"number": 1.053, "median_distance_angstrom": 2.427}, "Zr": {"number": 6.47, "median_distance_angstrom": 2.557}}, "Nb": {"B": {"number": 2.106, "median_distance_angstrom": 2.427}, "Nb": {"number": 1.485, "median_distance_angstrom": 2.928}, "Zr": {"number": 10.076, "median_distance_angstrom": 3.146}}, "Zr": {"B": {"number": 2.124, "median_distance_angstrom": 2.557}, "Nb": {"number": 1.654, "median_distance_angstrom": 3.146}, "Zr": {"number": 10.796, "median_distance_angstrom": 3.263}}}, "notes_on_the_results": {"remarks": ["Cell 1 gave no elastic constants. An atom moved by over 0.15 Å under a strain of 1%, which doesn't count as elastic.", "Cell 3 gave no elastic constants. An atom moved by over 0.15 Å under a strain of 1%, which doesn't count as elastic.", "Cell 5 gave no elastic constants. An atom moved by over 0.15 Å under a strain of 1%, which doesn't count as elastic."]}, "run_times": ["melt and quench on the learned potential PET-MAD-S 1.6, 6 runs (97 to 103 atoms): 7,190 to 8,065 s each on 4 vCPUs (AMD EPYC).", "tight r²SCAN relaxation in our DFT code, 6 runs (97 to 103 atoms): 33 to 86 s each on 16 vCPUs (AMD EPYC, Intel Xeon).", "r²SCAN relaxations in our DFT code at a strain of each sign, 22 runs (97 to 103 atoms): 57 to 248 s each on 16 vCPUs (AMD EPYC, Intel Xeon)."]}